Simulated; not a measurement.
{"formula": "Ca2RuAgN", "space_group": "P4/mmm", "property": "relaxed structure and formation energy", "method": {"name": "r²SCAN", "program": "dft", "known_error": "On compounds other than oxides and halides in our tests, it missed measured formation enthalpies by 0.06 eV per atom and volumes by 1.6% on average. Its competing phases and elements may have used any of our builds. Put on one zero, their energies agreed within 0.13 meV per atom in nine of ten, but about one magnetic run in fifty ended in another state."}, "notes": ["A learned potential took the relaxation's first steps, and DFT finished it. No distortion of lower symmetry was looked for, except any that an order of spins or orbitals brings, so the crystal may be unstable against one.", "The hull is built from a list of measured and predicted phases of these elements, in the same method. Most of those were relaxed by a learned potential and then loosely by DFT, which in a few left the potential's cell as it was.", "In our tests the cohesive energies of 22 transition metals missed by 0.4 eV per atom on average, and a compound carries its elements' errors in proportion.", "The states at the Fermi level are averaged over about 0.1 eV.", "The formation energy is relative to fcc Ca, hcp Ru, fcc Ag and N₂ molecules.", "Our list of phases has no other structure of this formula, so none was compared."], "structure": {"cell": {"a": 5.042, "c": 3.77}, "sites": [["Ca", "2e", 0, 0.5, 0.5], ["Ru", "1a", 0, 0, 0], ["Ag", "1c", 0.5, 0.5, 0], ["N", "1b", 0, 0, 0.5]], "relaxed_in": "r²SCAN", "before_relaxation": {"source": "a calculated one from the Alexandria database", "space_group": "P4/mmm", "cell": {"a": 5.098, "c": 3.794}, "sites": [["Ca", "2e", 0, 0.5, 0.5], ["Ru", "1a", 0, 0, 0], ["Ag", "1c", 0.5, 0.5, 0], ["N", "1b", 0, 0, 0.5]]}}, "values": {"formation_energy_eV_per_atom": -0.501, "energy_above_hull_meV_per_atom": 65, "cohesive_energy_eV_per_atom": 4.13, "band_gap_eV": 0.0, "states_at_fermi_level_per_eV_per_atom": 0.39, "unenhanced_sommerfeld_coefficient_mJ_per_K2_per_mol_of_atoms": 0.91, "density_g_per_cm3": 5.25, "volume_Å3_per_atom": 19.16, "magnetic_order": "none", "dimensions_of_bonding": 3, "is_polar": false, "nearest_neighbours_Å": {"Ru–N": 1.88, "Ca–N": 2.52, "Ca–Ag": 3.15}, "neighbours": {"Ca": "2 N at 2.52 Å (180° apart), 4 Ru at 3.15 Å and 4 Ag at 3.15 Å", "Ru": "2 N at 1.88 Å (180° apart), 8 Ca at 3.15 Å and 4 Ag at 3.56 Å", "Ag": "8 Ca at 3.15 Å and 4 Ru at 3.56 Å", "N": "2 Ru at 1.88 Å (180° apart) and 4 Ca at 2.52 Å [NRu₂Ca₄ octahedron]"}, "shortest_distances_of_other_pairs_Å": {"Ca–Ca": 3.56, "Ru–Ru": 3.77, "Ag–Ag": 3.77}, "lowest_mixture_of_other_formulas": [{"formula": "Ca2AgN", "space_group": "Cmcm", "share_of_atoms": 0.8, "formation_energy_eV_per_atom": -0.707, "structure_is_by_analogy": true}, {"formula": "Ru", "share_of_atoms": 0.2}], "energy_above_that_mixture_meV_per_atom": 65}, "notes_on_the_results": {"notes": ["No lower state came from starting with parallel or opposed spins."]}, "run_times": {"relaxation_and_ground_state": ["The learned potential PET-MAD, first guess at the structure, which DFT may not use (5 atoms): 11 s on 4 vCPUs (AMD EPYC).", "r²SCAN single point, 11 runs: from 5 s (5 atoms, 320 k-points, light settings) to 22 s (10 atoms, 192 k-points, spin-polarised, light settings) on 4 vCPUs (AMD EPYC), summing to 2.1 min.", "r²SCAN relaxation, 2 runs (5 atoms): 14 s (384 k-points, 5 steps) and 15 s (882 k-points, 4 steps) on 4 vCPUs (AMD EPYC).", "r²SCAN single point with band energies (5 atoms, 448 k-points, bands at 213 k-points): 10 s on 4 vCPUs (AMD EPYC).", "Together these used 12 vCPU-minutes."]}}